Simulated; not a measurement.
{"formula": "KNa2SbI6", "space_group": "R3", "property": "electric field gradients and quadrupole couplings", "method": {"name": "r²SCAN+rVV10", "program": "dft", "known_error": "In our tests on 74 crystals, 83 quadrupole couplings of various elements lay typically 10% from the measured ones, and within 25% four times in five, though small ones can be far off."}, "notes": ["The gradients are for atoms at rest. Vzz is the tensor's principal value of largest size. A coupling is the size of eQVzz/h, for the isotope's tabulated quadrupole moment Q (Stone, IAEA, INDC(NDS)-0833, 2021). A site's number counts its element's sites in the structure's order.", "Spin–orbit coupling is left out, which can move the gradients at and beside Sb and I. In our tests it moved some heavy elements' by next to nothing, and Bi's in Bi₂Se₃ by over half.", "The remaining notes are on the crystal's structure and ground state.", "The gap of a halide in r²SCAN+rVV10 is typically 25 to 35% too narrow, by our tests.", "With spin–orbit coupling a gap in r²SCAN+rVV10 is usually too narrow, so it needn't be nearer the real one than the gap without."], "values": {"sites": {"K": {"Vzz_1e21_V_per_m2": 0.28, "asymmetry": 0.0, "isotope": "39K", "quadrupole_coupling_size_MHz": 0.401, "highest_NQR_line_MHz": 0.201}, "Na1": {"Vzz_1e21_V_per_m2": 0.111, "asymmetry": 0.0, "isotope": "23Na", "quadrupole_coupling_size_MHz": 0.28, "highest_NQR_line_MHz": 0.14}, "Na2": {"Vzz_1e21_V_per_m2": 0.0}, "Sb": {"Vzz_1e21_V_per_m2": -0.4, "asymmetry": 0.0, "isotope": "121Sb", "quadrupole_coupling_size_MHz": 5.26, "highest_NQR_line_MHz": 1.58}, "I1": {"Vzz_1e21_V_per_m2": 36.4, "asymmetry": 0.31, "Vzz_axis": "towards a neighbouring Sb", "isotope": "127I", "quadrupole_coupling_size_MHz": 605, "highest_NQR_line_MHz": 178}, "I2": {"Vzz_1e21_V_per_m2": 39.8, "asymmetry": 0.26, "Vzz_axis": "towards a neighbouring Sb", "isotope": "127I", "quadrupole_coupling_size_MHz": 663, "highest_NQR_line_MHz": 196}}}, "structure": {"cell": {"a": 7.98, "c": 21.913}, "sites": [["K", "3a", 0, 0, 0], ["Na", "3a", 0, 0, 0.1855], ["Na", "3a", 0, 0, 0.7022], ["Sb", "3a", 0, 0, 0.5156], ["I", "9b", 0.014, 0.3408, 0.1057], ["I", "9b", 0.0585, 0.7085, 0.2666]], "relaxed_in": "r²SCAN+rVV10", "starting_structure": "a calculated one from the Alexandria database"}, "ground_state": {"method": "r²SCAN+rVV10", "program": "dft", "energy_above_hull_meV_per_atom": 42, "magnetic_order": "none"}, "notes_on_the_results": {"notes": ["By Löwdin's projections, I1's p orbital along the axis of Vzz holds 1.65 electrons, and the two across it 1.93 each on average; I2's p orbital along the axis of Vzz holds 1.61 electrons, and the two across it 1.93 each on average. These counts move charge from anions to cations, so they compare only between sites with like neighbours, and to about 0.03 electron. In our tests such counts followed large changes of a gradient, but not always those of about 10%.", "At Na2, Vzz is under 0.005 in size, and is counted as zero."]}, "run_times": {"this_property": ["r²SCAN+rVV10 single point with electric field gradients (10 atoms, 100 k-points): 51 s on 4 vCPUs (Intel Xeon).", "r²SCAN+rVV10 single point (10 atoms, 100 k-points): 90 s on 4 vCPUs (Intel Xeon).", "Together these used 9.4 vCPU-minutes."]}}